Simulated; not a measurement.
{"formula": "Fe3InSn5", "space_group": "P6/mmm", "property": "magnetocrystalline anisotropy and orbital moments", "method": {"name": "r²SCAN with spin–orbit coupling, in the projected form, by second variation, summed by tetrahedra, without the spins' canting", "program": "dft", "known_error": "On 20 ferromagnetic metals in our tests, given their measured structures and orders, it had the measured easy direction for 16 and the anisotropy constant within a factor of two for 10, but another order can reverse its sign. r²SCAN has no unique form for spins that can tilt. On 60 random magnets with small cells, in the DFT code but with smearing, older PAW data and coarser k-meshes, the spin–orbit part in its multicollinear form, which we trust less, differed from the projected form's by a median of 21%, and had the other sign for 6."}, "notes": ["The anisotropy is for 0 K, and includes the dipolar energy. We haven't tested the orbital moments against measurements.", "An element's sites are numbered as they come in the structure.", "The remaining notes are on the crystal's structure and ground state.", "r²SCAN puts the magnetic metals Cr, Fe and Co too low in energy beside many of their compounds, so one that has been made can seem unstable, most of all where that element is among its competing phases. r²SCAN puts grey tin, the reference for Sn, about 0.1 eV per atom too far below white tin, the metal (against the real difference in Mehl et al., arXiv:2010.07168). So a metal's formation energy can be about 0.1 eV too high for each Sn atom, as our fit to measured intermetallics also finds, with a wide scatter. That changes its energy above the hull only where elemental Sn is a competing phase.", "r²SCAN can give a metal moments that are too large, or that the real one lacks, and can choose the wrong order."], "values": {"anisotropy_constant_MJ_per_m3": -0.8, "anisotropy_energy_meV_per_magnetic_atom": -0.34, "easy_plane_at_right_angles_to": "c", "direction_is_clear_of_the_k_point_error": true, "field_that_turns_it_out_of_the_plane_T": 4.6, "spin_magnetisation_T": 0.43, "orbital_moments_μB": {"spins along c": {"Fe": 0.073, "In": -0.009, "Sn1": 0.0, "Sn2": 0.004}, "spins along a": {"Fe": 0.085, "In": -0.009, "Sn1": 0.003, "Sn2": -0.001}}}, "structure": {"cell": {"a": 5.23, "c": 8.516}, "sites": [["Fe", "3f", 0.5, 0, 0], ["In", "1b", 0, 0, 0.5], ["Sn", "1a", 0, 0, 0], ["Sn", "4h", "1/3", "2/3", 0.2758]], "relaxed_in": "r²SCAN", "starting_structure": "a calculated one from the Open Quantum Materials Database"}, "ground_state": {"method": "r²SCAN", "program": "dft", "energy_above_hull_meV_per_atom": 128, "magnetic_order": "ferromagnetic"}, "notes_on_the_results": {"notes": ["Spin–orbit coupling is added to the collinear state by second variation. In r²SCAN the spin moments within atomic spheres are Fe 2.68, In 0.08, Sn1 −0.10, Sn2 −0.03 μB.", "The spins lie in the plane at right angles to c. Along c they cost 0.336 meV per magnetic atom more, so K = −0.80 MJ/m³, to within about 0.02 from the k-points and how they are summed.", "In meV per magnetic atom, the energy along a less that along c is made of −0.239 from spin–orbit coupling in second variation with smearing, −0.018 from removing the smearing and −0.079 from the dipolar fields between the atoms (without a sample's shape). Half the change in each element's spin–orbit energy is Fe +0.198, In +0.011, Sn −0.444. That splits what two elements cause together equally between them, and would add up to the first part if second order were exact.", "Orbital moments are means over a site's atoms, projected on orthogonalised (Löwdin) atomic orbitals, in second variation, and positive where parallel to the atom's spin.", "As a magnet it has no easy axis, and so no magnetic hardness.", "The dipolar part is summed over the spin density of the run without spin–orbit coupling. It leaves out each atom's field on itself, taking an atom to be all the points that lie nearest to it. With touching spheres as the atoms, it would be −0.078 meV per magnetic atom, in place of −0.079.", "In its projected form, r²SCAN sees the spin density only along the direction that is being tested, so a tilt of the spins away from that direction has no exchange field. Symmetry lets the spins cant when they lie along some of these directions. The projected form leaves out the energy of that canting, which can exceed the whole anisotropy, and reverse its sign.", "The finest k-mesh has 6,615 points. The directions' energies are summed on it by tetrahedra, which have no smearing but converge more slowly with the k-mesh. The density, the spin and orbital moments and the elements' shares have a Gaussian smearing of 0.1 eV. The PAW data and the cutoff, of 561 eV, are the defaults of the DFT code."]}, "run_times": {"this_property": ["r²SCAN single point (9 atoms, 245 k-points, spin-polarised): 14 s on 4 vCPUs (Intel Xeon).", "NumPy and SciPy, dipolar sum over the spin density: 5 s on 4 vCPUs (Intel Xeon).", "r²SCAN single point with force-theorem magnetic anisotropy, continued from the converged state, 2 runs (9 atoms, 245 k-points, spin-polarised): 1.9 min (1,960-point k-mesh for the non-self-consistent bands) and 3.7 min (6,615-point k-mesh for the non-self-consistent bands) on 4 vCPUs (Intel Xeon).", "Together these used 24 vCPU-minutes."]}}